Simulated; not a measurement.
{"formula": "W", "space_group": "Im-3m", "property": "the elastic constants, and the bulk, shear and Young's moduli", "method": {"name": "small strains, starting from the crystal as relaxed in rev-vdW-DF2", "program": "VASP 6.6.1", "run_in": "rev-vdW-DF2", "as_run": ["VASP strained the relaxed crystal, in rev-vdW-DF2."], "in_general": "The cell is strained slightly along each independent direction, its atoms are relaxed, and the elastic constants are read from the stresses, in the ground state's own method and magnetic order. The moduli are Hill's means for a dense polycrystal at 0 K. They say how a perfect crystal gives at first, and nothing of when it yields or breaks. Our DFT code, VASP or ABINIT gives the forces and stresses, and our own scripts fit the constants to them. Outside our DFT code they also relax the atoms, and they correct VASP's stress for its cutoff."}, "notes": ["VASP strained the relaxed crystal, in rev-vdW-DF2."], "structure": {"cell": {"a": 3.168}, "sites": [["W", "2a", 0, 0, 0]], "relaxed_in": "rev-vdW-DF2", "starting_structure": "a measured one from the Crystallography Open Database"}, "values": {"bulk_modulus_in_GPa": 316, "shear_modulus_in_GPa": 153, "Young's_modulus_in_GPa": 396}, "notes_on_the_results": {"notes": ["Elastic constants in GPa (atoms relaxed under strains of about 2%): C₁₁ = 536, C₁₂ = 207, C₄₄ = 146.", "A polycrystal, by Hill's mean: bulk modulus 316 GPa, shear modulus 153 GPa, Young's modulus 396 GPa, Poisson's ratio 0.29."]}, "run_times": {"this_calculation": ["The learned potential PET-OMat, finite-difference Hessian to precondition DFT's relaxation, 2 runs (1 atom): 1 s each on 4 vCPUs (AMD EPYC).", "VASP, rev-vdW-DF2 relaxation in a fixed cell for the elastic constants, 2 runs (1 atom, 30×30×30 k-mesh, 1 step): 69 to 70 s each on 16 vCPUs (Intel Xeon).", "Together these used 37 vCPU-minutes."]}}